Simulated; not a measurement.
{"formula": "Cu2SnSe2S", "space_group": "Cmc2_1", "property": "lattice thermal conductivity", "of": {"temperature_K": 300}, "method": {"name": "the phonons' Boltzmann equation with three-phonon, four-phonon and isotope scattering but none by electrons, and wave-like tunnelling between branches, on forces from r²SCAN", "program": "The DFT code, phono3py 4.13 and FourPhonon 1.3, with our own scripts for the force constants", "known_error": "In our test of r²SCAN near 300 K on 44 crystals that are bonded in three dimensions, it lay typically 13% above single crystals' measured values and 50% above polycrystals', and one in ten was off by a factor of 2. None of those was a metal or a magnet, or held hydrogen."}, "notes": ["Se and S are ordered here on sites with like surroundings, over which a real sample may mix them at random. The conductivity is the ordered model's. Scattering by disorder is left out, so the disordered alloy's may be several times lower, above all where it mixes unlike masses.", "The conductivity is a mean over directions, for the perfect lattice as it is at 0 K, whether or not that survives to this temperature.", "The force constants were fitted to the forces in 118 randomly displaced supercells, without the long-range forces of Born charges, which need a gap.", "In r²SCAN the crystal has no gap, or one of under 0.1 eV. Heat that electrons carry, which is most of a good metal's, is left out, and so is their scattering of phonons. In our test, InAs, InSb and black phosphorus, whose calculated gaps are under 0.1 eV, came within 13% of their measured conductivities. Cu, TiC and θ-TaN came within 15% of the lattice's part in published calculations that have that scattering, but W was 4 times as high. Al was about 2 to 3.5 times as high as published even without it. TiN, HfN, TaC and NbC, which were checked for their high values, were 4 to 9 times as high as published lattice parts.", "The strongest bonds set the cubic forces' share, which says little of a loosely held atom.", "The carriers' medians are weighted by the heat that each mode carries, and that of the free path needn't be the product of the other two. These medians follow whichever modes still carry the heat, so more scattering can raise them.", "Branches are counted from the lowest at each wavevector.", "The phonons' mesh has 810 wavevectors, and a listed mode's share of the heat is that of all its equivalent wavevectors together. The modes nearest Γ also stand for the longer waves that the mesh misses, so their shares, and those of the lowest frequencies, depend on the mesh. The four-phonon rates are sampled at random, so the lifetime and share of a mode that is scattered mostly that way can be far off.", "Tunnelling between branches is in the conductivity, and is left out of the shares of the heat and of the medians.", "The heat capacity and the diffusivity too are the vibrations' alone.", "The supercells' electrons are smeared by 0.2 eV, which weakens any anomaly that comes from the Fermi surface.", "Wavevectors q are in the reciprocal axes of the conventional cell.", "The values leave out spin–orbit coupling.", "The remaining notes are on the crystal's structure and ground state.", "r²SCAN puts Cu's and Ag's filled d levels too high, so such a compound's gap is typically 0.6 to 1.1 eV too narrow, and can close."], "caution": "Some of these results are doubtful; see the notes after them.", "structure": {"cell": {"a": 11.882, "b": 6.837, "c": 6.547}, "sites": [["Cu", "8b", 0.159, 0.1734, 0], ["Sn", "4a", 0, 0.3231, 0.5046], ["Se", "8b", 0.1769, 0.1563, 0.6335], ["S", "4a", 0, 0.3218, 0.115]], "relaxed_in": "r²SCAN", "starting_structure": "a calculated one from the Alexandria database"}, "values": {"conductivity_W_per_m_K": 5.6, "conductivity_by_axis_W_per_m_K": {"a": 5.2, "b": 5.5, "c": 6.0}, "isotopically_pure_conductivity_W_per_m_K": 5.6, "conductivity_in_100_nm_grains_W_per_m_K": 2.2, "conductivity_by_axis_within_one_100_nm_grain_W_per_m_K": {"a": 2.2, "b": 2.1, "c": 2.4}, "frequency_below_which_heat_is_carried_in_100_nm_grains_cm-1": {"50%": 40, "90%": 85}, "percent_of_heat_by_the_lowest_three_branches_in_100_nm_grains": 67, "lattice_thermal_diffusivity_mm2_per_s": 3.1, "isochoric_heat_capacity_MJ_per_m3_K": 1.77, "heat_carriers": {"median_free_path_nm": 250, "median_speed_km_per_s": 2.1, "median_lifetime_ps": 93, "percent_of_heat_capacity_that_carries_half_the_heat": 0.32}, "frequency_below_which_heat_is_carried_cm-1": {"50%": 28, "90%": 61}, "percent_of_heat_by_frequency_cm-1": {"0 to 20": 19, "20 to 30": 36, "30 to 40": 22, "40 to 50": 6, "50 to 60": 6, "60 to 70": 3, "70 to 80": 2, "over 80": 5}, "percent_of_heat_by_branch": {"1": 27, "2": 32, "3": 27, "4": 2, "5": 2, "6": 1, "7 to 36": 9}, "modes_that_carry_the_most_heat": [{"branch": 3, "at": "q = (0, 0, 1/9)", "equivalent_wavevectors": 2, "frequency_cm-1": 27, "speed_km_per_s": 4.7, "lifetime_ps": 180, "percent_of_heat": 5.2}, {"branch": 3, "at": "q = (0, 1/9, 0)", "equivalent_wavevectors": 2, "frequency_cm-1": 23, "speed_km_per_s": 4.2, "lifetime_ps": 210, "percent_of_heat": 4.7}, {"branch": 3, "at": "q = (0, 1/9, 1/9)", "equivalent_wavevectors": 4, "frequency_cm-1": 33, "speed_km_per_s": 4.1, "lifetime_ps": 87, "percent_of_heat": 3.3}, {"branch": 2, "at": "q = (1/5, 1/9, 1/9)", "equivalent_wavevectors": 8, "frequency_cm-1": 23, "speed_km_per_s": 2.4, "lifetime_ps": 150, "percent_of_heat": 3.3}, {"branch": 3, "at": "q = (1/5, 1/9, 1/9)", "equivalent_wavevectors": 8, "frequency_cm-1": 40, "speed_km_per_s": 3.9, "lifetime_ps": 52, "percent_of_heat": 3.2}, {"branch": 3, "at": "q = (1/5, 0, 0)", "equivalent_wavevectors": 2, "frequency_cm-1": 25, "speed_km_per_s": 4.2, "lifetime_ps": 130, "percent_of_heat": 3.1}, {"branch": 3, "at": "q = (1/5, 0, 1/9)", "equivalent_wavevectors": 4, "frequency_cm-1": 33, "speed_km_per_s": 4.0, "lifetime_ps": 68, "percent_of_heat": 2.5}, {"branch": 2, "at": "q = (0, 1/9, 1/9)", "equivalent_wavevectors": 4, "frequency_cm-1": 19, "speed_km_per_s": 2.4, "lifetime_ps": 190, "percent_of_heat": 2.4}], "heat_capacity_weighted_anharmonic_linewidth_percent_of_frequency": 3.5, "cubic_forces_at_classical_thermal_displacements_percent_of_harmonic": 24, "four_phonon_percent_of_heat_carrying_phonons_scattering": 17, "tunnelling_percent_of_conductivity": 2}, "ground_state": {"method": "r²SCAN", "program": "dft", "energy_above_hull_meV_per_atom": 40, "magnetic_order": "none"}, "notes_on_the_results": {"notes": ["The conductivity would be 21% higher without four-phonon scattering, and unchanged in the relaxation-time approximation.", "Our own correction for the longest sound waves, which phono3py's mesh samples poorly, gives 18% of the conductivity.", "The grains' walls are taken to scatter every phonon. The conductivity in grains includes 0.13 W/(m K) of tunnelling, which was calculated again with the walls' scattering added to the modes' widths. The values by axis within one grain include tunnelling.", "By the fitted force constants, the lowest optical mode at Γ is 45 cm⁻¹, moving the atoms mostly along a, with 34% of its kinetic energy on Se, 31% on Cu and 30% on Sn; and the lowest mode of the waves that double the cell, at q = (0, 0, 1/2), is 38 cm⁻¹, moving the atoms mostly along a, with 35% of its kinetic energy on Se, 32% on Cu and 27% on Sn. Under 40 cm⁻¹ the fit can be off by tens of cm⁻¹, and can hide a weak instability. A mode can be low because its atoms are heavy, so these shares needn't show which atom is held most loosely.", "A separate calculation of its harmonic spectrum, by frozen waves, found no imaginary mode at its own wavevectors."]}, "run_times": {"this_property": ["Drawing of randomly displaced supercells: 2 s on 4 vCPUs (AMD EPYC).", "r²SCAN single point, 122 runs: from 14 s (36 atoms, 16 k-points) to 1.7 min (60 atoms, 36 k-points) on 16 vCPUs (AMD EPYC), summing to 81 min.", "phono3py and FourPhonon, phonon Boltzmann transport with three-phonon scattering and randomly sampled four-phonon processes, after a fit of force constants to given forces (12 atoms, 810 three-phonon q-points): 5.5 min on 16 vCPUs (AMD EPYC).", "Together these used 23 vCPU-hours."]}}